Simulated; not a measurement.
{"formula": "CaMnB2O5", "space_group": "P2_1/c", "property": "band gap and magnetic moments under pressure", "method": {"name": "r²SCAN+U (U = 1.7 eV on Mn), from cells of slightly less and more volume with the shape and atoms relaxed, at 0 K", "program": "dft", "known_error": "In our tests of r²SCAN on nine mostly stiff crystals without moments, the gap's dE/d ln V was on average 1.0 eV from the measured one and its dE/dP 7 meV per GPa, though a soft crystal's error per GPa can be many times that, and those tests say nothing of a magnet's slopes."}, "notes": ["The remaining notes are on the crystal's structure and ground state.", "In our tests on oxides of divalent Mn or Ni, the gap in r²SCAN with a U was mostly too narrow, by up to 1.8 eV.", "r²SCAN+U can choose the wrong magnetic order, or give one to a crystal that really has none."], "caution": "Some of these results are doubtful; see the notes after them.", "values": {"gap_slope_with_pressure_meV_per_GPa": 4.0, "gap_slope_with_log_volume_eV": -0.41, "least_direct_gap_slope_with_log_volume_eV": -0.47, "log_moment_slope_with_log_volume": 0.09, "hydrostatic_bulk_modulus_GPa": 102}, "structure": {"cell": {"a": 12.429, "b": 11.401, "c": 5.655, "beta": 102.37}, "sites": [["Ca", "4e", 0.0881, 0.1274, 0.1491], ["Ca", "4e", 0.4066, 0.6178, 0.3753], ["Mn", "4e", 0.2372, 0.6284, 0.7493], ["Mn", "4e", 0.2648, 0.129, 0.7538], ["B", "4e", 0.0104, 0.6193, 0.8506], ["B", "4e", 0.1715, 0.6234, 0.1995], ["B", "4e", 0.3296, 0.1145, 0.2907], ["B", "4e", 0.4918, 0.1254, 0.6285], ["O", "4e", 0.0565, 0.6264, 0.1024], ["O", "4e", 0.0658, 0.5752, 0.6889], ["O", "4e", 0.092, 0.1658, 0.724], ["O", "4e", 0.2138, 0.6952, 0.3879], ["O", "4e", 0.2391, 0.5522, 0.1032], ["O", "4e", 0.2677, 0.19, 0.3935], ["O", "4e", 0.2802, 0.0434, 0.1049], ["O", "4e", 0.408, 0.6774, 0.8095], ["O", "4e", 0.438, 0.0874, 0.7997], ["O", "4e", 0.4445, 0.1117, 0.3778]], "relaxed_in": "r²SCAN+U (U = 1.7 eV on Mn)", "starting_structure": "a calculated one from the Materials Project"}, "ground_state": {"method": "r²SCAN+U", "program": "dft", "energy_above_hull_meV_per_atom": 0, "band_gap_eV": 3.96, "magnetic_order": "antiferromagnetic"}, "notes_on_the_results": {"notes": ["With 2% less and more volume (steps of 0.02 in ln V), and the shape and atoms relaxed, in the same magnetic order, the pressure changes by +2.14 and −1.94 GPa, which is a bulk modulus of 102 GPa. Each 1% of volume changes a by 0.20%, b by 0.44% and c by 0.40%, and the angles too.", "The r²SCAN+U gap changes by +7 meV when squeezed and by −10 meV when stretched, so dE/d ln V is −0.41 eV and dE/dP is 4.0 meV per GPa.", "The least direct gap changes by +8 meV when squeezed and by −11 meV when stretched, so its dE/d ln V is −0.47 eV and its dE/dP is 4.6 meV per GPa.", "The integral of the spin density's size, which is 0.54 μB per atom, changes by −0.18% when squeezed and by +0.17% when stretched, so d ln m/d ln V is 0.09.", "A slope of under 1 eV in the volume is within the method's error, so even its sign is unsure."]}, "run_times": {"this_property": ["r²SCAN+U relaxation in a fixed cell, 7 runs (72 atoms, 48 k-points, spin-polarised): from 2.3 min (3 steps) to 7.3 min (6 steps) on 16 vCPUs, summing to 28 min.", "r²SCAN+U single point with band energies, 3 runs (72 atoms, 48 k-points, spin-polarised): from 75 s to 90 s (both of those: bands at 26 k-points) on 16 vCPUs (AMD EPYC), summing to 4.1 min.", "Together these used 8.6 vCPU-hours."]}}